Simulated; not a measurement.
{"formula": "SnO2", "space_group": "P4_2/mnm", "property": "sound speeds, the Debye temperature, and rough estimates of the thermal conductivity", "method": {"name": "Christoffel's equation for sound, starting from the crystal as relaxed in r²SCAN+rVV10", "program": "dft", "run_in": "r²SCAN+rVV10", "by_quantity": ["Debye temperature, longitudinal speed of sound, transverse speed of sound: r²SCAN+rVV10, from the elastic constants"], "in_general": "The elastic constants, from strained cells in the ground state's own method, give the speeds and the Debye temperature. Cahill's model gives the conductivity of a glass, and Slack's formula a rough one for the crystal, with no scattering calculated and the anharmonicity guessed from Poisson's ratio. In our test on 51 measured crystals, with r²SCAN's elastic constants, Slack's was typically off by a factor of 2.6, either way. The ground state's own program gives the stresses. Our own scripts fit the elastic constants to them, and apply the published formulas."}, "structure": {"cell": {"a": 4.745, "c": 3.199}, "sites": [["Sn", "2a", 0, 0, 0], ["O", "4f", 0.3058, 0.3058, 0]], "relaxed_in": "r²SCAN+rVV10", "starting_structure": "a measured one from the Crystallography Open Database"}, "values": {"longitudinal_sound_speed_of_a_polycrystal_in_km/s": 7.04, "shear_sound_speed_of_a_polycrystal_in_km/s": 3.76, "Debye_mean_of_the_sound_speeds_in_km/s": 4.09, "highest_sound_speed_in_any_direction_in_km/s": 7.98, "lowest_sound_speed_in_any_direction_in_km/s": 2.34, "acoustic_impedance_of_a_polycrystal_in_MRayl": 48.9, "Debye_temperature_from_the_elastic_constants_in_K": 532, "least_lattice_thermal_conductivity_at_300_K_by_Cahill's_model_in_W/(m_K)": 1.24, "lattice_thermal_conductivity_at_300_K_by_Slack's_formula_in_W/(m_K)": 17.3}, "notes_on_the_results": {"notes": ["Sound, from the elastic constants by the DFT code's r²SCAN+rVV10: in a polycrystal 7.04 km/s lengthwise and 3.76 in shear, from a bulk modulus of 213 GPa, a shear modulus of 98.3 GPa and a density of 6.95 g/cm³. Its acoustic impedance is 48.9 MRayl.", "The three waves' speeds in km/s are 6.10, 5.49 and 3.80 along a; 7.98, 3.80 and 3.80 along c. Over all directions they range from 2.34 to 7.98.", "Debye temperature: 532 K, from a mean speed of 4.09 km/s, which is over the single crystal's directions and weights the slowest waves most.", "Cahill's model gives 1.24 W/(m K) at 300 K for the conductivity that its lattice would have as a glass, which is roughly the least that it could have.", "Slack's formula gives 17 W/(m K) at 300 K, for 6 atoms in the primitive cell and a Grüneisen parameter of 1.77, which is only guessed from Poisson's ratio, 0.30. No scattering of phonons was calculated."]}, "run_times": {"this_calculation": ["r²SCAN+rVV10 relaxation in a fixed cell for the elastic constants, 2 runs (6 atoms, 250 k-points, 4 steps): 10 to 32 s each on 16 vCPUs (Intel Xeon).", "r²SCAN+rVV10 relaxation in a fixed cell for the elastic constants, 2 runs (6 atoms, 250 k-points, 3 steps): 14 s each on 4 vCPUs (Intel Xeon).", "Together these used 13 vCPU-minutes."]}}